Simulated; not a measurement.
{"formula": "AlVO4", "space_group": "P6_3mc", "property": "large polarons", "method": {"name": "r²SCAN, by Fröhlich's model and Feynman's solution of it, from the band masses, the Born charges and the vibrations at Γ", "program": "dft", "known_error": "In our tests on six simple semiconductors and halides, the electrons' coupling lay within 20% of the value that follows from measurements in five (listed by Devreese, arXiv:cond-mat/0004497) and was half of it in CuCl (whose measured phonon we took from memory), and holes, edges of d or f bands and compounds of Pb, Bi or Po weren't tested."}, "notes": ["Masses are in electron masses, at the polar phonons' energy from each band edge, and α is the Fröhlich coupling. The model leaves out short-range forces, which can trap a carrier whatever its α.", "The remaining notes are on the crystal's structure and ground state.", "In our tests on thirteen oxides of pentavalent V, the gap in r²SCAN was from 13% narrower than the measured one to 30% wider, and more often wider."], "caution": "Some of these results are doubtful; see the notes after them.", "structure": {"cell": {"a": 5.624, "c": 9.169}, "sites": [["Al", "2b", "1/3", "2/3", 0], ["V", "2b", "1/3", "2/3", 0.3754], ["O", "2b", "1/3", "2/3", 0.1903], ["O", "6c", 0.4977, 0.5023, 0.4369]], "relaxed_in": "r²SCAN", "starting_structure": "a calculated one from the Open Quantum Materials Database"}, "values": {"electron_frohlich_coupling": null, "electron_polaron_binding_meV": null, "electron_polaron_mass_m_e": null, "hole_frohlich_coupling": null, "hole_polaron_binding_meV": null, "hole_polaron_mass_m_e": null, "mean_longitudinal_polar_phonon_meV": null}, "ground_state": {"method": "r²SCAN", "program": "dft", "energy_above_hull_meV_per_atom": 39, "magnetic_order": "none"}, "notes_on_the_results": {"notes": ["A vibration at Γ is too near zero to tell whether the crystal would distort. It lies at 20i cm⁻¹, and its kinetic energy is 100% O.", "ε∞ is 2.44. What follows is for the undistorted crystal, and leaves out any vibration that stays imaginary with the long wave's own field. By the others, 1/ε∞ − 1/ε₀, as a mean over directions, is 0.173. The longitudinal polar modes that screen most lie between 48 and 134 meV. Of all this, only ε∞ counts as a value.", "Electrons, at M: the conductivity mass is 3.4, and α uses ⟨√m⟩² = 3.9. Summed over the polar modes, α is 4.02, and with a mean phonon of 102 meV the length √(ħ/2mω) is 3.1 Å. The polaron is bound by 436 meV, and its mass is 9.1. So heavy a carrier, with so short a length, may really be a small polaron, which this model doesn't describe. None of these numbers for the electrons counts as a value, since the crystal may distort.", "Holes, at Γ: the conductivity mass is 2.8, and α uses ⟨√m⟩² = 3.4, over 4 bands. Summed over the polar modes, α is 3.79, and with a mean phonon of 102 meV the length √(ħ/2mω) is 3.3 Å. The polaron is bound by 410 meV, and its mass is 9.5. With the band's anisotropy, the coupling is taken to add to the polaron's mass as α = 4.70 would in a round band. The bands' mixing, which is left out, would make the polaron heavier. By direction and band, the masses run from about 1.2 to 21 or more, so one mass stands for them only roughly. So heavy a carrier, with so short a length, may really be a small polaron, which this model doesn't describe. None of these numbers for the holes counts as a value, since the crystal may distort, and since in r²SCAN another valley at M, or a flat stretch of the band, lies within 0.05 eV of their edge, and the model leaves that out.", "The remaining notes are on the crystal's structure and ground state.", "The crystal lies 39 meV per atom above another structure of this formula, one from the Materials Project in space group P-1."]}, "run_times": {"this_property": ["r²SCAN DFPT Γ-point phonons, permittivity and Born charges with their ground state (12 atoms, 48 k-points, further k-points of its own for the field's response): 21 s on 16 vCPUs (AMD EPYC).", "r²SCAN single point with band energies, 4 runs (12 atoms, 48 k-points): from 7 s (bands at 5 k-points) to 18 s (bands at 49 k-points) on 4 vCPUs (AMD EPYC), summing to 48 s.", "Together these used 8.8 vCPU-minutes."]}}